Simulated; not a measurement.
{"series": "Capture at the (+4/+3) level of defects on a site of La in hexagonal La₂O₃", "what_changes": "the atom that is put in", "about": "These values are gathered from the members' own records, and the series may have further members that aren't given here. A pair of members is compared in the methods that have both. The methods disagree on it if two put it in opposite orders, each by more than any stated margin, and it's otherwise too close to tell if one is within that margin. Signs are counted likewise. A percentage is null where the mean size is within the margin. Agreement between methods doesn't show that they're right.", "quantities": [{"quantity": "the level above the valence band, in eV", "methods_and_checks": ["DFT, in supercells of 120 to 224 sites, with the screened hybrid HSE06, r²SCAN with 1/ε∞ of exact exchange (DD-r²SCAN), the middle-range hybrid HISS and plain r²SCAN. Each has its own band edges and its own curves, along the line between the two charges' minima. A small v is a vacancy. HSE06's levels passed their lab check, missing 55 measured ones, mostly in Si, Ge and GaN, by 0.13 eV on average (10% of the gap), while HISS's and r²SCAN's failed it. HSE06's differences within a host missed by 0.14 eV, nearly their own mean size, its only three in oxides were about 0.4 eV too shallow, and no gate oxide or silicon nitride was checked."], "members": [{"member": "C_La", "note": "Its own record has further notes. In C_La(+4), C has left its site. In C_La(+3), C has left its site. It's outside the gap in r²SCAN. The search for starts, in HSE06 or r²SCAN, met a state well under its own lowest C_La(+4), at this charge or another, in which the host had rearranged further or another defect had formed. That state wasn't taken as a start. The search for starts, in HSE06 or r²SCAN, met a state well under its own lowest C_La(+3), at this charge or another, in which the host had rearranged further or another defect had formed. That state wasn't taken as a start.", "HSE06": 0.37, "DD-r²SCAN": 0.87, "HISS": 0.89, "r²SCAN": -0.2}, {"member": "Cr_La", "note": "Its own record has further notes. It's outside the gap in r²SCAN.", "HSE06": 0.33, "DD-r²SCAN": 0.87, "HISS": 0.89, "r²SCAN": -0.31}, {"member": "Mn_La", "note": "Its own record has further notes. It's outside the gap in r²SCAN.", "HSE06": 0.39, "DD-r²SCAN": 0.93, "HISS": 0.94, "r²SCAN": -0.25}, {"member": "Fe_La", "note": "Its own record has further notes. Its +3 is a form that was reached from a neighbouring charge, 0.16 eV (3% of the gap) under the search's, and other members may have such a form uncounted. It's outside the gap in r²SCAN.", "HSE06": 0.23, "DD-r²SCAN": 0.47, "HISS": 0.42, "r²SCAN": -0.05}], "agreement": {"margin": 0.03, "all methods": {"on_each_member's_sign": {"agree": 0, "disagree": 4}, "on_each_pair's_order": {"agree": 1, "disagree": 4, "too_close_to_tell": 1}}, "DD-r²SCAN against HSE06": {"on_each_member's_sign": {"agree": 4, "disagree": 0}, "on_each_pair's_order": {"agree": 4, "disagree": 0, "too_close_to_tell": 2}, "mean_difference": 0.455, "mean_absolute_difference_as_percent_of_the_mean_size": 137.9, "mean_absolute_difference_in_changes_between_members_as_percent_of_their_mean_size": 180.8}, "HISS against HSE06": {"on_each_member's_sign": {"agree": 4, "disagree": 0}, "on_each_pair's_order": {"agree": 4, "disagree": 0, "too_close_to_tell": 2}, "mean_difference": 0.455, "mean_absolute_difference_as_percent_of_the_mean_size": 137.9, "mean_absolute_difference_in_changes_between_members_as_percent_of_their_mean_size": 219.2}, "r²SCAN against HSE06": {"on_each_member's_sign": {"agree": 0, "disagree": 4}, "on_each_pair's_order": {"agree": 2, "disagree": 3, "too_close_to_tell": 1}, "mean_difference": -0.532, "mean_absolute_difference_as_percent_of_the_mean_size": 161.4, "mean_absolute_difference_in_changes_between_members_as_percent_of_their_mean_size": 221.2}}}, {"quantity": "the mean of the two charges' relaxation energies, in eV", "methods_and_checks": ["DFT, in supercells of 120 to 224 sites, with the screened hybrid HSE06, r²SCAN with 1/ε∞ of exact exchange (DD-r²SCAN), the middle-range hybrid HISS and plain r²SCAN. Each has its own band edges and its own curves, along the line between the two charges' minima. A small v is a vacancy. These missed their lab check: 20 in HSE06, mostly in GaN, were too large by 0.17 eV on average (53% of their mean), as an offset and not a factor, though changes within a host were good to 28%."], "members": [{"member": "C_La", "note": "Its own record has further notes. In C_La(+4), C has left its site. In C_La(+3), C has left its site. HSE06's, DD-r²SCAN's and r²SCAN's rest on an extended curve.", "HSE06": 1.06, "DD-r²SCAN": 1.14, "HISS": 1.2, "r²SCAN": 0.52}, {"member": "Cr_La", "note": "Its own record has further notes. HSE06's and r²SCAN's rest on an extended curve.", "HSE06": 1.05, "DD-r²SCAN": 1.11, "HISS": 1.18}, {"member": "Mn_La", "note": "Its own record has further notes."}, {"member": "Fe_La", "note": "Its own record has further notes. Its +3 is a form that was reached from a neighbouring charge, 0.16 eV (3% of the gap) under the search's, and other members may have such a form uncounted."}]}, {"quantity": "the classical barrier to capturing a hole, in eV, where the level is in the gap and the curves give one under 2.5", "methods_and_checks": ["DFT, in supercells of 120 to 224 sites, with the screened hybrid HSE06, r²SCAN with 1/ε∞ of exact exchange (DD-r²SCAN), the middle-range hybrid HISS and plain r²SCAN. Each has its own band edges and its own curves, along the line between the two charges' minima. A small v is a vacancy. These missed their lab check: half of 16 in HSE06 were 0.12 to 2.3 eV where the measured activation energy is under 0.09, so a high one doesn't show that the real capture is slow."], "members": [{"member": "C_La", "note": "Its own record has further notes. In C_La(+4), C has left its site. In C_La(+3), C has left its site. DD-r²SCAN's rests on an extended curve.", "DD-r²SCAN": 0.01, "HISS": 0.02}, {"member": "Cr_La", "note": "Its own record has further notes.", "DD-r²SCAN": 0.01, "HISS": 0.02}, {"member": "Mn_La", "note": "Its own record has further notes."}, {"member": "Fe_La", "note": "Its own record has further notes. Its +3 is a form that was reached from a neighbouring charge, 0.16 eV (3% of the gap) under the search's, and other members may have such a form uncounted."}]}]}